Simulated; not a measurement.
{"material": "amorphous Al₂Mg₂O₅ on Si", "family": "amorphous insulators on silicon, germanium and other cubic channels", "design": {"channel": "Si", "host": "Al", "guest": "Mg", "share": 0.5, "nitrogen": 0}, "what": "one cell of amorphous Al₂Mg₂O₅", "formula": "Al28Mg28O70", "method": "Quenched from the melt with the learned potential PET-MAD, which also gave the vibrations, and relaxed with its cell in r²SCAN (our DFT code). The gap with vibrations is from one snapshot, so its difference from the gap at rest is noisy. A gap is at Γ. It passes over one filled level for every 20 anions, and up to as many empty ones that are spread over fewer than ten atoms. The optical permittivity is from r²SCAN in VASP.", "check_against_measurements": {"summary": "This method failed its check, against internal photoemission from one group on 12 channels and photoemission from seven groups on silicon. Between channels, a change in the insulator's conduction edge over the channel's valence edge was 0.68 eV off (root mean square), where 0.5 was allowed and predicting no change gives 0.70. A change of insulator was 0.69 eV off for electrons, against 0.64, and 0.87 for holes, against 0.92. Without silica, both were about twice as far off as predicting no change. Against internal photoemission, the conduction edges of insulators other than silica lay 0.5 eV too low on silicon, on average, and 0.5 eV too high on germanium. Barriers for holes were 0.7 eV too high on average, and Al₂O₃'s and HfO₂'s on silicon 0.9 to 2.3 eV too high. Nine of the alloy channels weren't compared, SiGe among them. The channel's gap, which the barrier for electrons subtracts, is unchecked, as are the density, the permittivity and the bonds.", "properties": {}}, "caveats": ["By our own rule, a cell is partly crystallised if its cations' strongest Bragg peak is over half a perfect crystal's. Glassy ones have 0.15 to 0.4 of it, and some lie between.", "The hybrid's gaps of these glasses can miss those of real films by about 2 eV either way. Silica's is 9.9 eV against a measured 8.9 (Afanas'ev and Stesmans, 2000)."], "quench_ps": 14.4, "partly_crystallised": false, "density_g_cm3": 2.829, "optical_permittivity_zz": 2.67, "gap_ev": {"r2scan": 4.083, "hse06": 5.125, "dielectric_dependent_pbe0": 7.093, "dielectric_dependent_pbe0_with_vibrations": 6.702}, "cations": {"Al": {"anions_around": 4.25, "median_bond_angstrom": 1.781}, "Mg": {"anions_around": 4.643, "median_bond_angstrom": 2.037}}, "largest_force_left_ev_angstrom": 0.04, "structure_from_learned_potential": {"lattice_angstrom": [[11.455, 0.0, 0.0], [0.0, 11.455, 0.0], [0.0, 0.0, 11.455]], "sites_fractional": [["Al", 0.8683, 0.1622, 0.6721], ["Mg", 0.1763, 0.0342, 0.7432], ["Mg", 0.6568, 0.1487, 0.4513], ["O", 0.1651, 0.6485, 0.7607], ["O", 0.4704, 0.3789, 0.2398], ["O", 0.4592, 0.8777, 0.5366], ["Al", 0.3063, 0.9116, 0.5722], ["O", 0.8515, 0.6892, 0.4006], ["O", 0.0807, 0.7998, 0.3588], ["O", 0.0601, 0.84, 0.8047], ["Mg", 0.5937, 0.8015, 0.9568], ["Mg", 0.5893, 0.2364, 0.6622], ["O", 0.202, 0.1632, 0.6002], ["O", 0.3377, 0.9511, 0.7326], ["Al", 0.6374, 0.5292, 0.8799], ["Mg", 0.3394, 0.1399, 0.4675], ["Al", 0.9242, 0.231, 0.3904], ["O", 0.0404, 0.6978, 0.5729], ["Mg", 0.425, 0.7063, 0.5072], ["O", 0.3971, 0.6268, 0.1287], ["Mg", 0.8504, 0.6315, 0.8052], ["Mg", 0.4122, 0.0561, 0.8737], ["O", 0.6961, 0.297, 0.1929], ["Al", 0.8982, 0.7513, 0.5386], ["O", 0.8765, 0.4802, 0.1246], ["O", 0.9425, 0.8966, 0.006], ["O", 0.1406, 0.2437, 0.0706], ["O", 0.7774, 0.465, 0.8746], ["Mg", 0.0778, 0.8398, 0.0903], ["O", 0.3556, 0.8376, 0.1763], ["O", 0.0348, 0.0703, 0.3794], ["Al", 0.9798, 0.5769, 0.0647], ["O", 0.9525, 0.0288, 0.7019], ["Mg", 0.0216, 0.0139, 0.5421], ["O", 0.6745, 0.5542, 0.549], ["Mg", 0.8002, 0.9425, 0.6589], ["O", 0.5285, 0.1875, 0.8166], ["O", 0.0919, 0.4714, 0.0503], ["O", 0.1486, 0.9263, 0.6086], ["O", 0.0855, 0.3033, 0.4061], ["O", 0.4402, 0.5312, 0.5257], ["Al", 0.9784, 0.6926, 0.3064], ["Mg", 0.8585, 0.4748, 0.2947], ["O", 0.3087, 0.7078, 0.3652], ["Mg", 0.5152, 0.9114, 0.3644], ["Mg", 0.385, 0.7752, 0.7579], ["Al", 0.2392, 0.2723, 0.7114], ["Al", 0.5614, 0.9811, 0.584], ["O", 0.8568, 0.3707, 0.4284], ["Al", 0.8288, 0.9122, 0.1057], ["Al", 0.2134, 0.3861, 0.0763], ["Mg", 0.3582, 0.0311, 0.168], ["O", 0.619, 0.3154, 0.4409], ["O", 0.3004, 0.9748, 0.4267], ["Mg", 0.2423, 0.8625, 0.3109], ["Mg", 0.6516, 0.055, 0.8363], ["O", 0.8506, 0.2515, 0.0386], ["O", 0.3412, 0.3886, 0.9956], ["Al", 0.1367, 0.4424, 0.3617], ["O", 0.1998, 0.5021, 0.4942], ["O", 0.6774, 0.6788, 0.8618], ["Al", 0.4144, 0.7084, 0.2559], ["Al", 0.8058, 0.1903, 0.1851], ["O", 0.429, 0.7657, 0.9228], ["O", 0.8912, 0.9016, 0.2481], ["O", 0.7978, 0.14, 0.3505], ["Al", 0.0273, 0.9392, 0.3055], ["Al", 0.1008, 0.7081, 0.8837], ["O", 0.8924, 0.9041, 0.5059], ["Al", 0.9618, 0.955, 0.8589], ["Al", 0.3394, 0.7472, 0.0431], ["O", 0.3581, 0.3597, 0.6827], ["O", 0.5019, 0.1221, 0.5526], ["O", 0.8979, 0.2615, 0.7823], ["Mg", 0.9038, 0.1616, 0.9156], ["Mg", 0.1246, 0.1592, 0.2491], ["O", 0.9159, 0.5133, 0.6964], ["Mg", 0.4538, 0.471, 0.0958], ["O", 0.954, 0.1928, 0.5474], ["Al", 0.6131, 0.3718, 0.2955], ["Al", 0.1882, 0.1384, 0.9672], ["O", 0.3047, 0.0526, 0.0101], ["Mg", 0.0778, 0.5285, 0.6592], ["Mg", 0.744, 0.3918, 0.0475], ["O", 0.6285, 0.9256, 0.7128], ["O", 0.6896, 0.846, 0.0931], ["Al", 0.7276, 0.4103, 0.5051], ["O", 0.031, 0.5484, 0.3321], ["Al", 0.8345, 0.3973, 0.749], ["Al", 0.5452, 0.5457, 0.6357], ["O", 0.69, 0.5024, 0.3138], ["Al", 0.3456, 0.3108, 0.2914], ["O", 0.7568, 0.0528, 0.1264], ["Al", 0.0903, 0.263, 0.5529], ["O", 0.5471, 0.4702, 0.7695], ["O", 0.5915, 0.4649, 0.0074], ["O", 0.7292, 0.1131, 0.6308], ["O", 0.5213, 0.0087, 0.2218], ["Al", 0.6153, 0.987, 0.1058], ["O", 0.3011, 0.1662, 0.2676], ["O", 0.9911, 0.7006, 0.1559], ["Mg", 0.4457, 0.3469, 0.8525], ["O", 0.3372, 0.3122, 0.4437], ["O", 0.8182, 0.7602, 0.6712], ["O", 0.1189, 0.3584, 0.6682], ["O", 0.2288, 0.4028, 0.2375], ["Mg", 0.1759, 0.6738, 0.4624], ["O", 0.9705, 0.6437, 0.9267], ["O", 0.5081, 0.6909, 0.6694], ["O", 0.0636, 0.0716, 0.9004], ["Al", 0.1319, 0.7804, 0.6703], ["O", 0.1913, 0.7486, 0.0006], ["O", 0.5571, 0.9846, 0.9624], ["Al", 0.3338, 0.4281, 0.542], ["O", 0.1371, 0.9614, 0.2001], ["Mg", 0.984, 0.3378, 0.096], ["O", 0.2759, 0.7554, 0.5976], ["O", 0.2531, 0.1838, 0.8319], ["Mg", 0.6769, 0.6445, 0.3947], ["O", 0.6495, 0.9699, 0.4532], ["Mg", 0.7988, 0.9688, 0.3775], ["Mg", 0.6537, 0.7569, 0.711], ["O", 0.7295, 0.3465, 0.647], ["O", 0.5368, 0.7359, 0.3456], ["O", 0.8156, 0.021, 0.8646], ["O", 0.9549, 0.2402, 0.2349]]}, "structure_after_r2scan": {"lattice_angstrom": [[11.524, 0.167, -0.006], [0.167, 11.409, -0.01], [-0.006, -0.01, 11.412]], "sites_fractional": [["Al", 0.8703, 0.1644, 0.6697], ["Mg", 0.174, 0.0374, 0.7425], ["Mg", 0.6585, 0.1457, 0.4511], ["O", 0.1651, 0.6435, 0.7613], ["O", 0.4717, 0.3791, 0.2422], ["O", 0.456, 0.8789, 0.5288], ["Al", 0.3032, 0.9123, 0.5725], ["O", 0.8517, 0.6945, 0.403], ["O", 0.0807, 0.7979, 0.3576], ["O", 0.0593, 0.836, 0.8065], ["Mg", 0.592, 0.8032, 0.9581], ["Mg", 0.5913, 0.2375, 0.6571], ["O", 0.2041, 0.1639, 0.6006], ["O", 0.3386, 0.9537, 0.7305], ["Al", 0.6355, 0.5333, 0.8826], ["Mg", 0.3391, 0.1392, 0.4671], ["Al", 0.9246, 0.2216, 0.3898], ["O", 0.0423, 0.6983, 0.5735], ["Mg", 0.4257, 0.7063, 0.5068], ["O", 0.3954, 0.626, 0.1291], ["Mg", 0.8492, 0.6331, 0.8085], ["Mg", 0.4103, 0.0585, 0.8695], ["O", 0.6969, 0.3001, 0.1924], ["Al", 0.8998, 0.7536, 0.5417], ["O", 0.8765, 0.4806, 0.1252], ["O", 0.9422, 0.8968, 0.005], ["O", 0.1426, 0.2412, 0.0738], ["O", 0.7751, 0.4661, 0.875], ["Mg", 0.0761, 0.8378, 0.0911], ["O", 0.3566, 0.8388, 0.1778], ["O", 0.0302, 0.0708, 0.3782], ["Al", 0.9792, 0.5754, 0.0664], ["O", 0.9557, 0.0305, 0.7041], ["Mg", 0.0214, 0.0127, 0.5425], ["O", 0.6738, 0.5584, 0.552], ["Mg", 0.8007, 0.9468, 0.6638], ["O", 0.5274, 0.1897, 0.8122], ["O", 0.0909, 0.4676, 0.0494], ["O", 0.1474, 0.9249, 0.6128], ["O", 0.0908, 0.2996, 0.4023], ["O", 0.4394, 0.5306, 0.5314], ["Al", 0.9777, 0.6913, 0.3079], ["Mg", 0.8627, 0.4655, 0.296], ["O", 0.311, 0.7094, 0.367], ["Mg", 0.5209, 0.9068, 0.3584], ["Mg", 0.3868, 0.7782, 0.7591], ["Al", 0.2369, 0.2735, 0.712], ["Al", 0.557, 0.9784, 0.5795], ["O", 0.8583, 0.3636, 0.4312], ["Al", 0.8288, 0.9118, 0.1041], ["Al", 0.2142, 0.3826, 0.0767], ["Mg", 0.361, 0.0297, 0.1649], ["O", 0.6197, 0.3136, 0.4431], ["O", 0.2884, 0.9781, 0.4297], ["Mg", 0.2416, 0.8647, 0.3118], ["Mg", 0.6491, 0.0565, 0.8348], ["O", 0.8506, 0.2518, 0.0376], ["O", 0.3425, 0.3849, 0.9965], ["Al", 0.1376, 0.4403, 0.3612], ["O", 0.2011, 0.5026, 0.4909], ["O", 0.6763, 0.6819, 0.8608], ["Al", 0.4145, 0.7066, 0.2565], ["Al", 0.806, 0.1904, 0.1834], ["O", 0.429, 0.7681, 0.9249], ["O", 0.8917, 0.9017, 0.2465], ["O", 0.7974, 0.136, 0.3482], ["Al", 0.0259, 0.9392, 0.3038], ["Al", 0.1011, 0.7032, 0.8854], ["O", 0.8934, 0.9064, 0.5086], ["Al", 0.9629, 0.9544, 0.8581], ["Al", 0.3388, 0.748, 0.0438], ["O", 0.3536, 0.3609, 0.6856], ["O", 0.5025, 0.122, 0.5494], ["O", 0.8968, 0.2633, 0.7804], ["Mg", 0.9002, 0.1613, 0.9126], ["Mg", 0.1273, 0.1588, 0.2522], ["O", 0.9126, 0.5158, 0.6964], ["Mg", 0.4528, 0.4686, 0.0955], ["O", 0.9587, 0.191, 0.5475], ["Al", 0.6137, 0.3716, 0.2982], ["Al", 0.186, 0.135, 0.9681], ["O", 0.3054, 0.0491, 0.0076], ["Mg", 0.0737, 0.5303, 0.6602], ["Mg", 0.7454, 0.396, 0.0483], ["O", 0.6267, 0.9289, 0.709], ["O", 0.6916, 0.8473, 0.0916], ["Al", 0.727, 0.4123, 0.5014], ["O", 0.0262, 0.5432, 0.3314], ["Al", 0.832, 0.4004, 0.7469], ["Al", 0.5458, 0.5483, 0.6383], ["O", 0.695, 0.4966, 0.3269], ["Al", 0.3489, 0.3099, 0.2922], ["O", 0.7558, 0.0547, 0.1224], ["Al", 0.0908, 0.2634, 0.5505], ["O", 0.5435, 0.4756, 0.7741], ["O", 0.5939, 0.4751, 0.014], ["O", 0.7338, 0.1164, 0.6259], ["O", 0.5228, 0.0087, 0.2198], ["Al", 0.617, 0.9899, 0.1033], ["O", 0.3052, 0.1655, 0.2675], ["O", 0.9913, 0.6993, 0.1569], ["Mg", 0.4427, 0.3503, 0.8472], ["O", 0.3409, 0.312, 0.4447], ["O", 0.8197, 0.7639, 0.6741], ["O", 0.1165, 0.3603, 0.6654], ["O", 0.2311, 0.4025, 0.2372], ["Mg", 0.1795, 0.6751, 0.4637], ["O", 0.9712, 0.6418, 0.9277], ["O", 0.5096, 0.696, 0.6688], ["O", 0.0623, 0.0702, 0.9032], ["Al", 0.1331, 0.7782, 0.6727], ["O", 0.1914, 0.7458, 0.0019], ["O", 0.5565, 0.9873, 0.9607], ["Al", 0.3343, 0.4287, 0.5432], ["O", 0.1347, 0.9612, 0.1991], ["Mg", 0.9844, 0.3348, 0.0937], ["O", 0.2779, 0.7548, 0.6006], ["O", 0.2473, 0.1834, 0.8325], ["Mg", 0.681, 0.646, 0.3974], ["O", 0.6499, 0.9645, 0.4515], ["Mg", 0.7993, 0.9644, 0.378], ["Mg", 0.6553, 0.7585, 0.7077], ["O", 0.7265, 0.3511, 0.6465], ["O", 0.5381, 0.7314, 0.3433], ["O", 0.8138, 0.02, 0.8594], ["O", 0.9524, 0.2396, 0.2343]]}, "run_times": ["r²SCAN and HSE06 on the channel's crystal in our DFT code (8 atoms): 26 s on 16 vCPUs (Intel Xeon).", "melt, quench and vibrations of the glass with PET-MAD, 6 runs (126 atoms): 1,269 to 2,663 s each on 4 vCPUs (AMD EPYC, Intel Xeon).", "r²SCAN relaxation of the glass in our DFT code, 6 runs (126 atoms): 90 to 244 s each on 16 vCPUs (AMD EPYC, Intel Xeon).", "levels of the glass in our DFT code, once with HSE06 and twice with dielectric-dependent PBE0, 6 runs (126 atoms): 185 to 324 s each on 16 vCPUs (AMD EPYC).", "melt and quench of the insulator on the channel with PET-MAD, 10 runs (248 atoms): 1,133 to 1,748 s each on 16 vCPUs (AMD EPYC).", "r²SCAN relaxation of the stack in our DFT code, 10 runs (248 atoms): 90 to 216 s each on 16 vCPUs (AMD EPYC, Intel Xeon)."]}